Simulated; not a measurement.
{"formula": "Ca3Rh2Zn3", "space_group": "Pnma", "property": "Bader charges", "method": {"name": "r²SCAN, with Bader's analysis of the density", "program": "our DFT code", "known_error": "In our tests on over 100 crystals, our DFT code's and VASP's mean charges of an element differed by 0.01 e in the median, and by about 0.3 e at most, in perchlorates, where our DFT code's match a calculation with all the electrons."}, "notes": ["Sites are numbered by element in the order of the structure's list, and are given only where an element's atoms differ by 0.05 e or more.", "A Bader charge is not an oxidation state: in a salt it's usually smaller, and in an alloy it also counts how the atoms share the space.", "Our own script averages the atoms' charges, and gives any maximum of the density on a bond between two like atoms of a non-metal or metalloid to those atoms.", "Electrons between the atoms, as in an electride, count as an atom's unless the density has a maximum there."], "values": {"mean_charges_e": {"Ca": 1.34, "Rh": -1.44, "Zn": -0.38}, "charges_of_unlike_sites_e": {"Zn1": -0.8, "Zn2": -0.17}, "mean_basin_volumes_Å3": {"Ca": 15.0, "Rh": 28.5, "Zn": 22.7}}, "structure": {"cell": {"a": 7.832, "b": 15.14, "c": 5.73}, "sites": [["Ca", "4c", 0.1816, 0.25, 0.1248], ["Ca", "8d", 0.0398, 0.1054, 0.6158], ["Rh", "8d", 0.1194, 0.6055, 0.8872], ["Zn", "4c", 0.3382, 0.25, 0.5919], ["Zn", "8d", 0.1722, 0.0369, 0.1084]], "relaxed_in": "r²SCAN", "starting_structure": "a calculated one from the Alexandria database"}, "ground_state": {"method": "r²SCAN", "program": "our DFT code", "energy_above_hull_meV_per_atom": 4, "magnetic_order": "none"}, "run_times": {"this_property": ["Our DFT code, r²SCAN single point with Bader charges (32 atoms, 140 k-points): 67 s on 16 vCPUs (Intel Xeon)."]}}